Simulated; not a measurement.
{"formula": "Hf3CoGa3Ge2", "space_group": "P-62m", "property": "orbital make-up of the electronic states", "method": {"name": "r²SCAN, with Löwdin's projections of the states", "program": "our DFT code", "known_error": "In our tests on 61 crystals, our DFT code and VASP agreed within 0.05 eV on a centre and 1 point on a share nine times in ten, but another choice of orbitals often changes a share by 10 to 60% of itself, and typically moves a centre by 0.1 eV, or by 0.3 for an early metal's d and 0.7 for a metal's p."}, "notes": ["Our DFT code projects the states on free atoms' orbitals, made orthogonal by Löwdin's method, and our own script averages over energy, so counts and shares are approximate.", "A shell's centre is the mean energy of the middle 80% of its filled states, over all its element's atoms, and its marks are the means around their 10% and 90% points. Its count includes its share of the bonds, so a formally empty shell has one too.", "Energies are from the Fermi level, and states are counted down to −12 eV, or −17 for Hf 5d, Ga 4s, Ga 4p, Ge 4s and Ge 4p. A shell may have gaps between its marks, so its centre is a mean and needn't be a level. Weight in a distant band can pull a mark far out, and the centre too.", "Densities of states are of both spins, and are converged to about 5%, except beside narrow peaks and in dips. Those at the Fermi level are averaged over about 0.1 eV, so beside a steep edge they take in its tail.", "The rest of the states lies in shells that aren't named, such as most elements' outer s, or in no orbital, as between the atoms. Most metals' empty p shells aren't projected on, so their neighbours' counts and shares take in part of that weight.", "These states are calculated without spin–orbit coupling, which would split Hf 5d.", "The remaining notes are on the crystal's structure and ground state.", "r²SCAN puts the magnetic metals Cr, Fe and Co too low in energy beside many of their compounds, so one that has been made can seem unstable, most of all where that element is among its competing phases.", "r²SCAN can give a metal moments that are too large, or that the real one lacks, and can choose the wrong order."], "structure": {"cell": {"a": 6.685, "c": 3.836}, "sites": [["Hf", "3f", 0.3871, 0, 0], ["Co", "1a", 0, 0, 0], ["Ga", "3g", 0.764, 0, 0.5], ["Ge", "2d", "1/3", "2/3", 0.5]], "relaxed_in": "r²SCAN", "starting_structure": "a calculated one from the Alexandria database"}, "values": {"filled_shells": {"Hf 5d": {"electrons_per_atom": 3.2, "centre_eV": -2.97, "lower_mark_eV": -7.8, "upper_mark_eV": -0.4}, "Co 3d": {"electrons_per_atom": 7.9, "centre_eV": -2.41, "lower_mark_eV": -3.9, "upper_mark_eV": -1.2}, "Ga 4s": {"electrons_per_atom": 1.0, "centre_eV": -7.69, "lower_mark_eV": -11.3, "upper_mark_eV": -2.9}, "Ga 4p": {"electrons_per_atom": 2.3, "centre_eV": -4.54, "lower_mark_eV": -9.8, "upper_mark_eV": -1.4}, "Ge 4s": {"electrons_per_atom": 1.2, "centre_eV": -9.94, "lower_mark_eV": -11.9, "upper_mark_eV": -5.3}, "Ge 4p": {"electrons_per_atom": 3.0, "centre_eV": -4.13, "lower_mark_eV": -7.8, "upper_mark_eV": -1.8}}, "states_at_the_fermi_level_per_eV_per_atom": 0.39, "mean_states_per_eV_per_atom_in_ranges_from_the_fermi_level": {"−1.5 to 0 eV": 0.35, "−0.3 to 0 eV": 0.4, "0 to 0.3 eV": 0.39, "0 to 1.5 eV": 0.52}, "shares_at_the_fermi_level_percent": {"Hf 5d": 64, "Co 3d": 13, "Ga 4p": 10, "Ge 4p": 4, "Ga 4s": 2, "Ge 4s": 1, "the rest": 7}, "states_at_the_fermi_level_per_eV_per_atom_of_its_element": {"Hf 5d": 0.76, "Co 3d": 0.45, "Ga 4s": 0.019, "Ga 4p": 0.12, "Ge 4s": 0.013, "Ge 4p": 0.066}}, "ground_state": {"method": "r²SCAN", "program": "our DFT code", "energy_above_hull_meV_per_atom": 91, "magnetic_order": "ferromagnetic"}, "notes_on_the_results": {"notes": ["Within 1.5 eV of the Fermi level the density of states, per eV and atom and averaged over about 0.1 eV, is highest (0.80) at the lower end of that range. Within 1.5 eV of the Fermi level it is lowest (0.21) at −1.15 eV."]}, "run_times": {"this_property": ["Our DFT code, r²SCAN single point with density of states, 2 runs (9 atoms, 2,448-point k-mesh for the density of states, spin-polarised): 61 s (324 k-points) and 3.0 min (1,134 k-points) on 16 vCPUs."]}}